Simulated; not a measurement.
{"formula": "C8H5Cl2NO2S4", "space_group": "P-1", "property": "Bader charges", "method": {"name": "r²SCAN+rVV10, with Bader's analysis of the density", "program": "our DFT code", "known_error": "In our tests on over 100 crystals, our DFT code's and VASP's mean charges of an element differed by 0.01 e in the median, and by about 0.3 e at most, in perchlorates, where our DFT code's match a calculation with all the electrons."}, "notes": ["Sites are numbered by element in the order of the structure's list, and are given only where an element's atoms differ by 0.05 e or more.", "A Bader charge is not an oxidation state: in a salt it's usually smaller, and in an alloy it also counts how the atoms share the space.", "Our own script averages the atoms' charges, and gives any maximum of the density on a bond between two like atoms of a non-metal or metalloid to those atoms.", "The remaining notes are on the crystal's structure and ground state.", "In a crystal of molecules, the gap in r²SCAN+rVV10 was typically 35 to 45% narrower than by G₀W₀ in our tests."], "structure": {"cell": {"a": 7.634, "b": 8.015, "c": 10.053, "alpha": 85.49, "beta": 88.16, "gamma": 84.46}, "sites": [["C", "2i", 0.0414, 0.2245, 0.1993], ["C", "2i", 0.1437, 0.7494, 0.835], ["C", "2i", 0.1748, 0.7229, 0.9687], ["C", "2i", 0.2287, 0.6688, 0.5043], ["C", "2i", 0.2588, 0.6325, 0.637], ["C", "2i", 0.2882, 0.4566, 0.6821], ["C", "2i", 0.4097, 0.9976, 0.7957], ["C", "2i", 0.4327, 0.8309, 0.7339], ["H", "2i", 0.2983, 0.0761, 0.7519], ["H", "2i", 0.3865, 0.9841, 0.9034], ["H", "2i", 0.4783, 0.8498, 0.6301], ["H", "2i", 0.4723, 0.9367, 0.2231], ["H", "2i", 0.467, 0.2564, 0.2149], ["O", "2i", 0.1015, 0.1988, 0.3112], ["O", "2i", 0.3216, 0.3983, 0.7953], ["N", "2i", 0.2659, 0.7546, 0.7288], ["S", "2i", 0.002, 0.7272, 0.0834], ["S", "2i", 0.1881, 0.2394, 0.0582], ["S", "2i", 0.2213, 0.5085, 0.4012], ["S", "2i", 0.2647, 0.3202, 0.5512], ["Cl", "2i", 0.1922, 0.8667, 0.4315], ["Cl", "2i", 0.374, 0.6774, 0.0405]], "relaxed_in": "r²SCAN+rVV10", "starting_structure": "a measured one from the Crystallography Open Database"}, "values": {"mean_charges_e": {"C": 0.39, "H": 0.02, "O": -1.2, "N": -1.22, "S": 0.16, "Cl": -0.12}, "charges_of_unlike_sites_e": {"C1": 0.92, "C2": 0.54, "C3": -0.09, "C4": -0.1, "C5": 0.54, "C6": 0.93, "C7": -0.02, "C8": 0.36, "S1": 0.23, "S2": 0.09, "S3": 0.25, "S4": 0.07}, "mean_basin_volumes_Å3": {"C": 8.4, "H": 6.5, "O": 16.6, "N": 10.5, "S": 25.6, "Cl": 28.7}}, "ground_state": {"method": "r²SCAN+rVV10", "program": "our DFT code", "energy_above_hull_meV_per_atom": 315, "magnetic_order": "none"}, "notes_on_the_results": {"notes": ["The remaining notes are on the crystal's structure and ground state.", "Its volume ends 6% smaller than in the measured structure from which it began. The calculation leaves out thermal and zero-point expansion."]}, "run_times": {"this_property": ["Our DFT code, r²SCAN+rVV10 single point with Bader charges (44 atoms, 64 k-points): 41 s on 16 vCPUs (Intel Xeon)."]}}